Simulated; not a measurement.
{"formula": "YPtSn", "space_group": "P-62m", "property": "plasma frequency and Fermi velocity", "method": {"name": "r²SCAN", "program": "The DFT code and BoltzTraP2 26.3.1", "known_error": "In our tests on 28 metals, its plasma frequencies missed the measured ones by 13% in the median and were mostly too high, most of all in the magnets Fe and FeSn, at 1.7 and 2.6 times the measured."}, "notes": ["BoltzTraP2 interpolated the bands from 108 irreducible k-points. The sums over the Fermi surface are at 300 K, without spin–orbit coupling. The plasma frequency is Drude's, unscreened. All electrons are taken to have one mean free path λ, which isn't calculated. Correlations that make electrons heavier are left out."], "values": {"plasma_frequency_eV": 2.95, "rms_fermi_velocity_1e5_m_per_s": 4.92, "resistivity_times_mean_free_path_1e-16_ohm_m2": 28.9, "lowest_plasma_frequency_eV": 2.28, "highest_plasma_frequency_eV": 3.97, "resistivity_times_mean_free_path_along_best_axis_1e-16_ohm_m2": 15.6, "resistivity_times_mean_free_path_along_worst_axis_1e-16_ohm_m2": 50.3}, "structure": {"cell": {"a": 7.482, "c": 4.018}, "sites": [["Y", "3f", 0.4054, 0, 0], ["Pt", "1a", 0, 0, 0], ["Pt", "2d", "1/3", "2/3", 0.5], ["Sn", "3g", 0.7414, 0, 0.5]], "relaxed_in": "r²SCAN", "starting_structure": "a calculated one from the Open Quantum Materials Database"}, "ground_state": {"method": "r²SCAN", "program": "dft", "energy_above_hull_meV_per_atom": 0, "magnetic_order": "none"}, "notes_on_the_results": {"notes": ["The plasma frequency is 2.28 eV in the ab plane and 3.97 along c, with a root mean square of 2.95.", "The resistivity times λ is 50.3 × 10⁻¹⁶ Ω m² in the ab plane and 15.6 along c, with a harmonic mean of 28.9."]}, "run_times": {"this_property": ["r²SCAN single point with band energies, 2 runs (9 atoms, 270 k-points): 23 s (bands at 56 k-points) and 27 s (bands at 108 k-points) on 4 vCPUs (AMD EPYC).", "r²SCAN single point with band energies (9 atoms, 270 k-points, bands at 320 k-points): 36 s on 16 vCPUs (Intel Xeon).", "BoltzTraP2, band interpolation and Boltzmann transport, 2 runs (9 atoms, 5 bands): 3 s (108 irreducible k-points) and 4 s (56 irreducible k-points) on 4 vCPUs (AMD EPYC).", "Together these used 13 vCPU-minutes."]}}